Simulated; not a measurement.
{"material": "amorphous Ge₈Se₆₅Te₂₇", "family": "infrared chalcogenide glasses", "design": {"base": "Se", "second": "Ge", "second_percent": 8, "third": "Te", "third_percent": 27, "fourth": null, "fourth_percent": 0}, "nominal_atomic_percent": {"Ge": 8.0, "Se": 65.0, "Te": 27.0}, "method": "One cell of this glass. A learned potential (a NEP) made a melt of about 100 atoms at 1400 K. The DFT code then cooled it on r²SCAN+rVV10's own forces, from 1200 to 300 K at 14 K/ps under 0.3 GPa, at Γ, with large-core PAW datasets, a cutoff of 300 eV, a smearing of 0.15 eV, steps of 10 fs and a loose convergence of the electrons. It then relaxed the atoms and the volume at 0 K, with its usual datasets. One cell's values scatter about the glass's. The load was chosen to bring six trial glasses near their measured densities when a learned potential cooled them. So fast a quench leaves more disorder than a real glass has, and the composition may really crystallise or unmix. The DFT code calculated the cells in r²SCAN+rVV10 at Γ, without spin. A cell counts as relaxed if no force is over 0.15 eV/Å. A learned potential proposes how the ions follow a strain or a field, and directions in which it slides are pinned. That can leave one cell's modulus a fifth too high. The moduli are Voigt's averages, an upper bound. Neighbours are counted within 0.4 Å of the sum of their covalent radii but not across four-membered rings, and their means are over the atoms. The mean bond length averages each kind of bond's median. The formation energy is from the elements' crystals, in the same build and at the same cutoff but on their own k-meshes, with no correction. The electrons' responses are plain r²SCAN's. ε∞ and the Born charges are by perturbation theory, on a shifted 2×2×2 mesh. The spectrum is the DFT code's, of independent electrons on a 2×2×2 mesh, with the empty bands raised by HSE06's shift. Tauc's line is fitted where α is 100,000 to 400,000 per cm. The index is at 1550 nm, from that spectrum alone. The index leaves out the defects' absorption, below the Tauc gap or under 0.25 eV in r²SCAN. From that cut up to the foot of the range of Tauc's fit, or to 0.2 eV above the cut if that is higher, ε₂ is capped by a curve of Tauc's form, (1 − cut/E)², which is scaled to meet the spectrum there, so that ε₂ falls to zero with no step. That shape is a choice. The cut, and the share of ε₂ that the cap keeps, are the whole glass's. A nearly gapless cell's index can be a fifth from the others'.", "check_against_measurements": "None of these values has been checked against measurements.", "atoms_in_the_cell": {"Ge": 8, "Se": 65, "Te": 27}, "density_g_per_cm3": 4.644, "youngs_modulus_gpa": null, "mean_coordination": 2.16, "mean_bond_length_angstrom": 2.468, "formation_energy_ev_per_atom": 0.014, "static_dielectric_constant": 11.968, "refractive_index": 2.92, "tauc_gap_ev": null, "bulk_modulus_gpa": null, "shear_modulus_gpa": null, "electronic_dielectric_constant": 8.577, "hse06_gap_between_levels_at_gamma_ev": 1.462, "failures": [], "structure_relaxed_by_dft": {"cubic_cell_side_angstrom": 14.851, "positions_angstrom": {"Ge": [[9.907, 3.284, 14.175], [10.839, 6.256, 11.127], [7.538, 14.519, 5.813], [13.712, 9.94, 14.408], [4.171, 8.069, 9.473], [3.134, 11.303, 10.526], [10.706, 0.094, 7.116], [5.198, 4.297, 9.085]], "Se": [[6.843, 5.87, 4.13], [5.804, 1.29, 5.525], [10.855, 13.59, 5.157], [10.283, 10.194, 6.497], [4.552, 2.734, 10.799], [3.169, 13.113, 11.917], [11.931, 14.753, 1.505], [8.495, 0.058, 7.977], [9.617, 7.952, 2.151], [11.399, 14.515, 14.05], [11.066, 11.382, 1.297], [4.085, 4.369, 3.865], [2.011, 7.313, 8.787], [1.409, 9.485, 7.993], [10.949, 3.913, 10.569], [12.206, 14.17, 8.77], [2.418, 1.905, 13.646], [11.274, 4.27, 1.053], [3.973, 8.146, 3.628], [0.554, 3.801, 11.092], [0.805, 4.469, 2.101], [10.154, 10.139, 2.998], [7.117, 12.191, 6.056], [3.337, 4.022, 7.653], [0.878, 10.762, 9.882], [12.877, 7.521, 10.992], [4.435, 13.995, 0.081], [2.14, 3.128, 3.43], [6.405, 9.956, 0.926], [7.411, 3.694, 8.435], [5.429, 6.292, 10.378], [9.284, 10.189, 11.794], [3.608, 3.466, 0.084], [9.989, 6.573, 5.619], [7.733, 12.812, 13.979], [14.802, 14.003, 6.043], [0.727, 8.797, 4.392], [4.099, 9.341, 11.474], [7.859, 8.446, 11.124], [4.423, 11.822, 8.533], [0.963, 14.573, 2.121], [6.316, 8.08, 3.421], [7.572, 4.318, 2.457], [11.191, 10.382, 8.663], [6.082, 11.078, 13.781], [9.127, 0.023, 4.092], [11.566, 2.698, 12.493], [0.301, 2.86, 13.257], [10.973, 2.392, 6.613], [12.705, 2.119, 5.011], [8.408, 4.844, 13.175], [0.91, 0.115, 10.194], [8.473, 1.605, 0.267], [13.434, 11.289, 1.493], [12.489, 10.937, 12.581], [6.924, 11.578, 3.803], [14.305, 3.746, 5.621], [8.108, 0.878, 11.462], [2.383, 11.008, 0.621], [1.115, 11.084, 3.991], [12.888, 7.759, 0.031], [10.216, 6.423, 13.4], [8.732, 8.44, 6.411], [3.827, 5.223, 13.308], [9.25, 7.207, 9.637]], "Te": [[13.114, 12.35, 7.236], [2.535, 0.286, 8.21], [1.306, 9.75, 13.541], [4.94, 0.648, 2.0], [6.755, 2.078, 13.264], [13.445, 7.755, 7.622], [13.273, 13.338, 12.804], [1.81, 12.291, 6.198], [14.165, 2.031, 9.714], [5.301, 9.565, 7.662], [3.455, 5.856, 5.871], [7.052, 13.433, 11.574], [4.944, 0.619, 9.462], [9.94, 3.599, 3.108], [14.065, 5.554, 3.917], [4.363, 11.413, 3.635], [8.416, 8.506, 0.006], [14.075, 6.519, 12.994], [13.976, 1.398, 1.544], [11.444, 5.745, 7.491], [4.905, 7.024, 14.694], [9.316, 11.86, 9.894], [7.3, 3.319, 5.95], [13.094, 9.002, 5.204], [3.723, 14.055, 4.094], [2.762, 8.101, 1.231], [1.823, 13.596, 14.662]]}}, "notes_on_the_results": {"why_null": "Values of tauc_gap_ev that aren't known to be sound are left out. Values of youngs_modulus_gpa, bulk_modulus_gpa and shear_modulus_gpa that aren't known to be sound are left out."}, "run_times": ["melt and quench on a learned NEP in LAMMPS, and an anneal on PET-MAD-S 1.6, of which only 4 hot melts are used here, 6 runs (100 atoms): 1,018 to 1,848 s each on 4 vCPUs (AMD EPYC).", "r²SCAN+rVV10 dynamics in the DFT code, for one of a quench's four stages, 16 runs (100 atoms): 173 to 280 s each on one H100.", "r²SCAN+rVV10 relaxation, 4 runs (100 atoms): 310 to 757 s each on 8 vCPUs (Intel Xeon).", "r²SCAN optical spectrum and HSE06 levels in the DFT code, 4 runs (100 atoms): 139 to 216 s each on 16 vCPUs (AMD EPYC, Intel Xeon).", "r²SCAN+rVV10 elastic constants in the DFT code, with the ions' moves proposed by the learned potential PET-MAD-S 1.6, 3 runs (100 atoms): 228 to 501 s each on 16 vCPUs (AMD EPYC).", "elastic constants in the DFT code, with no result: 278 s on 16 vCPUs (Intel Xeon).", "r²SCAN response to a field in the DFT code, 3 runs (100 atoms): 24 to 26 s each on one H100.", "r²SCAN+rVV10 force constants in the DFT code, along moves proposed by the learned potential PET-MAD-S 1.6, 3 runs (100 atoms): 147 to 159 s each on 16 vCPUs (AMD EPYC)."]}